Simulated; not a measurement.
{"formula": "C16H32CoN6O14", "space_group": "P-1", "property": "magnetic ordering temperature, exchange couplings and magnons", "method": {"name": "r²SCAN+rVV10 fit to collinear orders' energies, with a classical Monte Carlo", "program": "The DFT code and UppASD 6.0.2", "known_error": "On insulators in our tests, it came within a quarter of the measured ordering temperature for 8 of 17, and was mostly too high."}, "notes": ["These values belong to the calculated collinear order, which may well not be the real one, and another order would have others.", "The couplings are from the energies of collinear orders, with the relaxed crystal held. 12 runs were made, in cells of up to 138 atoms. The k-meshes have 12 points.", "The remaining notes are on the crystal's structure and ground state.", "Without a U, the gap in r²SCAN+rVV10 of a compound with moments on an open d shell can be several times too narrow.", "r²SCAN+rVV10 can choose the wrong magnetic order, or give one to a crystal that really has none."], "caution": "The crystal's structure or ground state is in some doubt; see the notes after the results.", "values": {"curie_temperature_K": null}, "structure": {"cell": {"a": 7.426, "b": 8.741, "c": 9.747, "alpha": 108.47, "beta": 96.24, "gamma": 96.22}, "sites": [["N", "2i", 0.0184, 0.1334, 0.3229], ["N", "2i", 0.0612, 0.1726, 0.2106], ["N", "2i", 0.0858, 0.2588, 0.4447], ["H", "2i", 0.0375, 0.3708, 0.6562], ["H", "2i", 0.0553, 0.8389, 0.4241], ["H", "2i", 0.1476, 0.7347, 0.0133], ["H", "2i", 0.2032, 0.8784, 0.1654], ["H", "2i", 0.217, 0.3828, 0.065], ["H", "2i", 0.2635, 0.1405, 0.8896], ["H", "2i", 0.2473, 0.4784, 0.8647], ["H", "2i", 0.2831, 0.5814, 0.6158], ["H", "2i", 0.3169, 0.9709, 0.8957], ["H", "2i", 0.3245, 0.6486, 0.852], ["H", "2i", 0.3338, 0.0313, 0.4048], ["H", "2i", 0.3891, 0.6551, 0.2137], ["H", "2i", 0.4195, 0.7521, 0.4823], ["H", "2i", 0.4438, 0.147, 0.0918], ["H", "2i", 0.4927, 0.9457, 0.3384], ["H", "2i", 0.4917, 0.1291, 0.242], ["Co", "1a", 0, 0, 0], ["C", "2i", 0.0637, 0.2523, 0.5882], ["C", "2i", 0.1591, 0.3269, 0.2588], ["C", "2i", 0.1768, 0.3837, 0.412], ["C", "2i", 0.2283, 0.2023, 0.6632], ["C", "2i", 0.2339, 0.4242, 0.1833], ["C", "2i", 0.2699, 0.5377, 0.4976], ["C", "2i", 0.3277, 0.576, 0.2674], ["C", "2i", 0.3454, 0.6315, 0.4218], ["O", "2i", 0.1061, 0.8305, 0.0805], ["O", "2i", 0.2271, 0.5916, 0.8847], ["O", "2i", 0.2618, 0.0667, 0.9494], ["O", "2i", 0.266, 0.2679, 0.7996], ["O", "2i", 0.3099, 0.0966, 0.5855], ["O", "2i", 0.3817, 0.9899, 0.3118], ["O", "2i", 0.4528, 0.8278, 0.8282]], "relaxed_in": "r²SCAN+rVV10", "starting_structure": "a measured one from the Crystallography Open Database"}, "ground_state": {"method": "r²SCAN+rVV10", "program": "dft", "energy_above_hull_meV_per_atom": 154, "magnetic_order": "ferromagnetic", "kind_of_order_is_decided_in_this_method": false}, "notes_on_the_results": {"notes": ["They are fitted to E = −Σ J e·e over pairs of unit vectors, so a positive J favours parallel spins. There are 3 couplings, out to 9.7 Å, which take in those of longer bonds. Of the couplings, 1 is too small to tell from none, and taken as none. The fit misses the energies by 0.00 meV per spin, where those energies span 0.01 meV per spin. The spins are Co 3.0 μB, by the orders' net moments.", "No coupling reaches 0.01 meV, so its spins are as good as free, and there are no values.", "The remaining notes are on the crystal's structure and ground state.", "Its volume ends 6% smaller than in the measured structure from which it began. The calculation leaves out thermal and zero-point expansion.", "The magnetic order is undecided, since the lowest states are too close to rank with confidence. The spins lie 7.4 Å or more apart and hardly couple, so they would be paramagnetic at all but the lowest temperatures."]}, "run_times": {"this_property": ["r²SCAN+rVV10 single point, 12 runs (138 atoms, 12 k-points, spin-polarised): 23 s to 1.7 min each on 16 vCPUs, summing to 11 min."]}}